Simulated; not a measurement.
{"formula": "HoMn12", "space_group": "I-4m2", "property": "optical response and colour of a metal", "method": {"name": "r²SCAN", "program": "our DFT code", "known_error": "In our tests on 21 metals, its reflectance near 633 nm missed the measured one by 4 percentage points in the median, but by 19 to 28 in copper, TiN and AuAl₂, and in an earlier test by 38 in VN."}, "notes": ["The spectrum is that of independent particles, without local fields or spin–orbit coupling. The free electrons' damping isn't calculated, but taken as 0.1 eV. The transitions between bands are smeared by 0.1 eV, and their lifetimes, which would smooth peaks and dips, are left out.", "A reflectance is a flat surface's at normal incidence, and the colour is that of its mirror reflection in daylight. They and ε are means over polarisations. The film is free-standing and has that mean ε, and the sunlight is AM1.5G. The sphere is far smaller than the wavelength, and a value for a range is a mean over photon energy.", "These are the figures of the magnetic order that is given, and can change much with that order. The plasma energy and colour can be far off if the moments are false. The 4f electrons of Ho are held in the core, so every transition from or to them is missing.", "The lowest plasmon is taken as the first energy at which ε₁ rises through zero with an ε₂ under 2, or under 5 if that zero is sharp. The strongest peak of energy loss can lie far higher. Over 8 eV ε₁ often grazes zero, so the plasmon can be many eV wide, and another zero could have counted. Its energy hasn't been tested against measurement.", "The remaining notes are on the crystal's structure and ground state.", "Ho is calculated as trivalent, with its 4f electrons held in the core, so their moment and levels are left out. Its PAW file is pslibrary's, regenerated with an added f projector that was set by agreement with VASP.", "r²SCAN can give a metal moments that are too large, or that the real one lacks, and can choose the wrong order.", "r²SCAN's large moments on Mn made several metals' volumes over 5% too large in our tests."], "caution": "The crystal's structure or ground state is in some doubt; see the notes after the results.", "values": {"unscreened_plasma_energy_of_free_electrons_eV": 1.24, "least_unscreened_plasma_energy_over_polarisations_eV": 0.86, "polarisation_of_plasmon_and_onset": "along c", "lowest_plasmon_eV": 13.35, "interband_onset_eV": null, "reflectance_percent": {"450 nm": 46, "550 nm": 46, "633 nm": 49, "650 nm": 50}, "permittivity_at_633_nm": {"ε1": 2.2, "ε2": 17}, "interband_ε2": {"0.5 eV": 32, "0.75 eV": 42, "1 eV": 35, "1.25 eV": 33, "1.5 eV": 27, "2 eV": 17, "3 eV": 15, "5 eV": 8.3}, "colour_CIELAB": {"L*": 74, "a*": 2, "b*": 0, "C*": 2}, "sunlight_absorbed_by_an_opaque_piece_percent": 47, "daylight_through_a_10_nm_film_percent": 28, "width_of_hyperbolic_range_eV": 0.0, "absorption_of_a_small_sphere_in_water_um2_per_um3": {"400 to 700 nm": 14, "700 to 1350 nm": 4.7}, "mean_interband_ε2_from_800_to_2500_nm": 34}, "structure": {"cell": {"a": 9.043, "c": 5.031}, "sites": [["Ho", "2a", 0, 0, 0], ["Mn", "8h", 0.2463, 0.7463, 0.25], ["Mn", "8i", 0.2235, 0, 0.5275], ["Mn", "8i", 0.3516, 0, 0.036]], "relaxed_in": "r²SCAN", "starting_structure": "a measured one from the Crystallography Open Database"}, "ground_state": {"method": "r²SCAN", "program": "our DFT code", "energy_above_hull_meV_per_atom": 14, "magnetic_order_without_4f_moments": "antiferromagnetic", "kind_of_order_is_decided_in_this_method": false}, "notes_on_the_results": {"notes": ["The free electrons' plasma energy is 1.24 eV (0.9 across c and 1.8 along c). The plasmon is given for light polarised along c, where the crystal conducts best. That polarisation's ε₁ first rises through zero at 0.18 eV, but with an ε₂ of 83 that is too damped to count as a plasmon. The lowest zero that is sharp, or has little loss, is the plasmon at 13.35 eV.", "Up to 8 eV, the mean ε₂ of the transitions between bands has local peaks of 42 at 0.8 eV and 5.0 at 7.2 eV. For light polarised along c, the ε₂ of the transitions between bands is already over 1 at 0.3 eV, the lowest energy that is looked at, so no onset is given. A clear window, in which it stays under 1 just above the plasmon, is looked for only where the plasmon lies under 5 eV.", "The absorption of a small sphere of it in water has no strong, clear peak between 0.5 and 5 eV, but rises to 63 μm² per μm³ by 5 eV. The sphere's plasmon needs ε₁ near −3.5 and a small ε₂.", "From 6.82 eV to 7.01 eV, ε₁ is negative for one polarisation and positive for another. But to count as hyperbolic it has to be larger in size than ε₂ in both, and no such range is 0.05 eV wide. Within that stretch it comes nearest at 6.88 eV, where ε is 0.07 + 4.5i across c and −2.0 + 4.5i along c.", "The remaining notes are on the crystal's structure and ground state.", "Its volume ends 18% larger than in the measured structure from which it began, which is beyond the usual error.", "The crystal's relaxation began in space group I4/mmm with 13 atoms in the primitive cell, and didn't keep that symmetry.", "The magnetic order is undecided, since the runs disagree on how the lowest states rank.", "Against the structure on which the magnetic orders were first compared, the lowest one's relaxation strains the crystal by up to 1.9% and shifts atoms by up to 0.18 Å."]}, "run_times": {"this_property": ["Our DFT code, r²SCAN single point with independent-particle optics (26 atoms, 250 k-points, 253 empty bands, spin-polarised): 1.8 h on 16 vCPUs (AMD EPYC)."]}}